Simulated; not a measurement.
{"formula": "SrPd4Si2", "space_group": "P4_2/mnm", "property": "electric field gradients and quadrupole couplings", "method": {"name": "r²SCAN", "program": "our DFT code", "known_error": "In our tests on 74 crystals, 83 quadrupole couplings of various elements lay typically 10% from the measured ones, and within 25% four times in five, though small ones can be far off."}, "notes": ["The gradients are for atoms at rest. Vzz is the tensor's principal value of largest size. A coupling is the size of eQVzz/h, for the isotope's tabulated quadrupole moment Q (Stone, IAEA, INDC(NDS)-0833, 2021).", "The gradient at Pd is what is left of large parts that cancel. In our repeats of gradients over 0.3 × 10²¹ V/m² that passed our other checks, our DFT code's and VASP's sizes differed by over a quarter at 3 of 36 sites of Pd and 12 of 55 of Pt."], "caution": "Some of these results are doubtful; see the notes after them.", "structure": {"cell": {"a": 7.942, "c": 3.766}, "sites": [["Sr", "2a", 0, 0, 0], ["Pd", "8i", 0.1727, 0.5789, 0], ["Si", "4f", 0.2718, 0.2718, 0]], "relaxed_in": "r²SCAN", "starting_structure": "a calculated one from the Alexandria database"}, "values": {"sites": {"Sr": {"Vzz_1e21_V_per_m2": -3.34, "asymmetry": 0.6, "isotope": "87Sr", "quadrupole_coupling_size_MHz": 24.6, "highest_NQR_line_MHz": 3.99}, "Pd": {"Vzz_1e21_V_per_m2": -4.94, "asymmetry": 0.23, "Vzz_axis": "at right angles to c", "isotope": "105Pd", "quadrupole_coupling_size_MHz": 78.8, "highest_NQR_line_MHz": 23.4}, "Si": {"Vzz_1e21_V_per_m2": 1.36, "asymmetry": 0.15}}}, "ground_state": {"method": "r²SCAN", "program": "our DFT code", "energy_above_hull_meV_per_atom": 45, "magnetic_order": "none"}, "notes_on_the_results": {"notes": ["By Löwdin's projections, Pd's d orbitals hold 9.28 electrons, and dxy + dx²−y² − (dxz + dyz)/2 − dz² is −0.01, with z along the axis of Vzz. These counts move charge from anions to cations, so they compare only between sites with like neighbours, and to about 0.03 electron. A positive imbalance makes Vzz more positive, but uneven p orbitals, which aren't counted, often outweigh it.", "At Sr and Si, a coarser mesh of k-points may change the gradient by up to a quarter, or by 0.04 × 10²¹ V/m² where it is small."]}, "run_times": {"this_property": ["Our DFT code, r²SCAN single point with electric field gradients (14 atoms, 792 k-points): 12 s on 16 vCPUs (AMD EPYC).", "Our DFT code, r²SCAN single point with electric field gradients (14 atoms, 400 k-points): 21 s on 4 vCPUs (AMD EPYC).", "Our DFT code, r²SCAN single point (14 atoms, 400 k-points): 42 s on 4 vCPUs (AMD EPYC).", "Together these used 7.4 vCPU-minutes."]}}